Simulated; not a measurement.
{"formula": "C6H4LiNO3", "space_group": "C2/c", "property": "Bader charges", "method": {"name": "r²SCAN+rVV10, with Bader's analysis of the density", "program": "our DFT code", "known_error": "In our tests on over 100 crystals, our DFT code's and VASP's mean charges of an element differed by 0.01 e in the median, and by about 0.3 e at most, in perchlorates, where our DFT code's match a calculation with all the electrons."}, "notes": ["Sites are numbered by element in the order of the structure's list, and are given only where an element's atoms differ by 0.05 e or more.", "A Bader charge is not an oxidation state: in a salt it's usually smaller, and in an alloy it also counts how the atoms share the space.", "Our own script averages the atoms' charges, and gives any maximum of the density on a bond between two like atoms of a non-metal or metalloid to those atoms.", "The remaining notes are on the crystal's structure and ground state.", "The gap in r²SCAN+rVV10 is typically 20 to 30% too narrow, by our tests."], "values": {"mean_charges_e": {"Li": 0.9, "C": 0.44, "O": -1.11, "N": -0.7, "H": 0.13}, "charges_of_unlike_sites_e": {"C1": 0.44, "C2": 0.39, "C3": 1.77, "C4": 0.02, "C5": 0.0, "C6": 0.0, "O1": -0.68, "O2": -1.34, "O3": -1.32, "H1": 0.12, "H2": 0.17, "H3": 0.09, "H4": 0.14}, "mean_basin_volumes_Å3": {"Li": 3.1, "C": 10.0, "O": 17.0, "N": 9.0, "H": 5.7}}, "structure": {"cell": {"a": 15.767, "b": 8.467, "c": 10.759, "beta": 123.04}, "sites": [["Li", "8f", 0.052, 0.0649, 0.4436], ["C", "8f", 0.0779, 0.328, 0.9926], ["C", "8f", 0.1191, 0.3803, 0.2341], ["C", "8f", 0.1503, 0.0299, 0.7785], ["C", "8f", 0.1737, 0.3709, 0.0323], ["C", "8f", 0.2155, 0.4234, 0.2769], ["C", "8f", 0.2449, 0.4209, 0.1761], ["O", "8f", 0.0398, 0.2931, 0.4463], ["O", "8f", 0.0867, 0.005, 0.6422], ["O", "8f", 0.1329, 0.0168, 0.8785], ["N", "8f", 0.0509, 0.3342, 0.0924], ["H", "8f", 0.0192, 0.2849, 0.8845], ["H", "8f", 0.0917, 0.3744, 0.3072], ["H", "8f", 0.1932, 0.3635, 0.9505], ["H", "8f", 0.2324, 0.0405, 0.6091]], "relaxed_in": "r²SCAN+rVV10", "starting_structure": "a measured one from the Crystallography Open Database"}, "ground_state": {"method": "r²SCAN+rVV10", "program": "our DFT code", "energy_above_hull_meV_per_atom": 313, "magnetic_order": "none"}, "notes_on_the_results": {"notes": ["The basins leave out 3% of the cell, where the density is under 0.001 electrons per bohr³."]}, "run_times": {"this_property": ["Our DFT code, r²SCAN+rVV10 single point with Bader charges (60 atoms, 72 k-points): 40 s on 16 vCPUs (AMD EPYC)."]}}